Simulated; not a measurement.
{"formula": "HfVW", "space_group": "Imma", "property": "electric field gradients and quadrupole couplings", "method": {"name": "r²SCAN", "program": "dft", "known_error": "In our tests on 74 crystals, 83 quadrupole couplings of various elements lay typically 10% from the measured ones, and within 25% four times in five, though small ones can be far off."}, "notes": ["The gradients are for atoms at rest. Vzz is the tensor's principal value of largest size. A coupling is the size of eQVzz/h, for the isotope's tabulated quadrupole moment Q (Stone, IAEA, INDC(NDS)-0833, 2021).", "Spin–orbit coupling is left out, which can move the gradients at and beside Hf and W. In our tests it moved some heavy elements' by next to nothing, and Bi's in Bi₂Se₃ by over half.", "We haven't compared a gradient at W with measurement, so the known error doesn't cover it."], "caution": "Some of these results are doubtful; see the notes after them.", "values": {"sites": {"Hf": {"Vzz_1e21_V_per_m2": -2.63, "asymmetry": 0.77, "isotope": "177Hf", "quadrupole_coupling_size_MHz": 214, "highest_NQR_line_MHz": 43.0}, "V": {"Vzz_1e21_V_per_m2": -1.71, "asymmetry": 0.15, "Vzz_axis": "at 33° to its shortest bond (to W)", "isotope": "51V", "quadrupole_coupling_size_MHz": 2.15, "highest_NQR_line_MHz": 0.461}, "W": {"Vzz_1e21_V_per_m2": 9.41, "asymmetry": 0.21}}}, "structure": {"cell": {"a": 5.261, "b": 5.273, "c": 7.393}, "sites": [["Hf", "4e", 0, 0.25, 0.6252], ["V", "4a", 0, 0, 0], ["W", "4c", 0.25, 0.25, 0.25]], "relaxed_in": "r²SCAN", "starting_structure": "a calculated one, made by putting other elements into a structure from the Materials Project or the Crystallography Open Database and relaxing it with the learned potential PET-OMat"}, "ground_state": {"method": "r²SCAN", "program": "dft", "energy_above_hull_meV_per_atom": 1, "magnetic_order": "none"}, "notes_on_the_results": {"notes": ["Among the atoms of V, Vzz lies along 2 different directions.", "By Löwdin's projections, V's d orbitals hold 3.94 electrons, and dxy + dx²−y² − (dxz + dyz)/2 − dz² is −0.16, with z along the axis of Vzz. These counts move charge from anions to cations, so they compare only between sites with like neighbours, and to about 0.03 electron. A positive imbalance makes Vzz more positive, but uneven p orbitals, which aren't counted, often outweigh it.", "At Hf and W, a coarser mesh of k-points may change the gradient by up to a quarter, or by 0.04 × 10²¹ V/m² where it is small."]}, "run_times": {"this_property": ["r²SCAN single point with electric field gradients (6 atoms, 16×16×16 k-mesh): 20 s on 16 vCPUs (AMD EPYC).", "r²SCAN single point with electric field gradients (6 atoms, 12×12×12 k-mesh): 29 s on 4 vCPUs (AMD EPYC).", "r²SCAN single point (6 atoms, 10×10×10 k-mesh): 26 s on 4 vCPUs (AMD EPYC).", "Together these used 9.0 vCPU-minutes."]}}